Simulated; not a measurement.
{"formula": "LiHgI3", "space_group": "Cmc2_1", "property": "orbital make-up of the electronic states", "method": {"name": "r²SCAN+rVV10, with Löwdin's projections of the states", "program": "our DFT code", "known_error": "In our tests on 61 crystals, our DFT code and VASP agreed within 0.05 eV on a centre and 1 point on a share nine times in ten, but another choice of orbitals often changes a share by 10 to 60% of itself, and typically moves a centre by 0.1 eV, or by 0.3 for an early metal's d and 0.7 for a metal's p."}, "notes": ["Our DFT code projects the states on free atoms' orbitals, made orthogonal by Löwdin's method, and our own script averages over energy, so counts and shares are approximate.", "A shell's centre is the mean energy of the middle 80% of its filled states, over all its element's atoms, and its marks are the means around their 10% and 90% points. Its count includes its share of the bonds, so a formally empty shell has one too.", "Energies are from the valence-band top, and states are counted down to −17 eV. A shell may have gaps between its marks, so its centre is a mean and needn't be a level. Weight in a distant band can pull a mark far out, and the centre too.", "The shares of the highest filled and the lowest empty state are means over any states that are degenerate with them. Those within 0.3 eV can differ, since a flatter band nearby can outweigh that state.", "These states are calculated without spin–orbit coupling, which would split Hg 5d and I 5p.", "The remaining notes are on the crystal's structure and ground state.", "The gap of a halide in r²SCAN+rVV10 is typically 25 to 35% too narrow, by our tests.", "With spin–orbit coupling a gap in r²SCAN+rVV10 is usually too narrow, so it needn't be nearer the real one than the gap without."], "caution": "Some of these results are doubtful; see the notes after them.", "values": {"filled_shells": {"Hg 5d": {"electrons_per_atom": 10.0, "centre_eV": -6.13, "lower_mark_eV": -6.3, "upper_mark_eV": -5.4}, "I 5p": {"electrons_per_atom": 5.5, "centre_eV": -1.44, "lower_mark_eV": -3.5, "upper_mark_eV": -0.4}}, "shares_within_0.3_eV_of_the_valence_band_top_percent": {"I 5p": 96, "Hg 5d": 3, "the rest": 1}, "shares_within_0.3_eV_of_the_conduction_band_bottom_percent": {"I 5p": 45, "the rest": 55}, "shares_of_the_highest_filled_state_percent": {"I 5p": 96, "Hg 5d": 3, "the rest": 1}, "shares_of_the_lowest_empty_state_percent": {"I 5p": 40, "Hg 5d": 1, "the rest": 59}}, "structure": {"cell": {"a": 4.386, "b": 21.93, "c": 7.218}, "sites": [["Li", "4a", 0, 0.1688, 0], ["Hg", "4a", 0, 0.3756, 0.0552], ["I", "4a", 0, 0.0602, 0.731], ["I", "4a", 0, 0.2685, 0.2682], ["I", "4a", 0, 0.3967, 0.684]], "relaxed_in": "r²SCAN+rVV10", "starting_structure": "a calculated one from the Alexandria database"}, "ground_state": {"method": "r²SCAN+rVV10", "program": "our DFT code", "energy_above_hull_meV_per_atom": 4, "magnetic_order": "none"}, "notes_on_the_results": {"notes": ["The rest of the states lies in shells that aren't named, such as most elements' outer s, or in no orbital, as between the atoms. At the conduction-band bottom it is so large that the named shells are a poor description. Most metals' empty p shells aren't projected on, so their neighbours' counts and shares take in part of that weight."]}, "run_times": {"this_property": ["Our DFT code, r²SCAN+rVV10 single point with density of states (10 atoms, 144 k-points, 1,352-point k-mesh for the density of states): 2.2 min on 16 vCPUs (Intel Xeon)."]}}